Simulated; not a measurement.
{"formula": "Co21Ga2B6", "space_group": "Fm-3m", "property": "lattice thermal conductivity", "of": {"temperature_K": 600}, "method": {"name": "the phonons' Boltzmann equation with three-phonon, four-phonon and isotope scattering but none by electrons or spins, and wave-like tunnelling between branches, on forces from r²SCAN", "program": "The DFT code, phono3py 4.13 and FourPhonon 1.3, with our own scripts for the force constants", "known_error": "In our test on six metals, against the lattice's part in published calculations that have the electrons' scattering, three came within 15% and three were about 2 to 4 times too high, and four carbides and nitrides that we checked for their high values were 4 to 9 times too high."}, "notes": ["The crystal is taken as perfectly ordered, and any mixing of its elements on one kind of site, as in a solid solution, would usually lower the conductivity, and greatly if their masses differ widely.", "The conductivity is a mean over directions, for the perfect lattice as it is at 0 K, whether or not that survives to this temperature.", "The force constants were fitted to the forces in 28 randomly displaced supercells, without the long-range forces of Born charges, which need a gap.", "The forces are those of the ferromagnetic state that was calculated, at 0 K. Heat that the spins carry is left out, and so is their scattering of phonons. That scattering would lower the lattice's part, above all where the spins are disordered.", "In r²SCAN the crystal has no gap, or one of under 0.1 eV. Heat that electrons carry, which is most of a good metal's, is left out, and so is their scattering of phonons. In our test, InAs, InSb and black phosphorus, whose calculated gaps are under 0.1 eV, came within 13% of their measured conductivities. Cu, TiC and θ-TaN came within 15% of the lattice's part in published calculations that have that scattering, but W was 4 times as high. Al was about 2 to 3.5 times as high as published even without it. TiN, HfN, TaC and NbC, which were checked for their high values, were 4 to 9 times as high as published lattice parts.", "The strongest bonds set the cubic forces' share, which says little of a loosely held atom.", "The carriers' medians are weighted by the heat that each mode carries, and that of the free path needn't be the product of the other two. These medians follow whichever modes still carry the heat, so more scattering can raise them.", "Branches are counted from the lowest at each wavevector.", "The phonons' mesh has 125 wavevectors, and a listed mode's share of the heat is that of all its equivalent wavevectors together. The modes nearest Γ also stand for the longer waves that the mesh misses, so their shares, and those of the lowest frequencies, depend on the mesh.", "Tunnelling between branches is in the conductivity, and is left out of the shares of the heat and of the medians.", "The grains' walls are taken to scatter every phonon.", "An element's sites are numbered in the order in which the structure lists them.", "The heat capacity and the diffusivity too are the vibrations' alone.", "The supercells' electrons are smeared by 0.2 eV, which weakens any anomaly that comes from the Fermi surface.", "Wavevectors q are in the reciprocal axes of the conventional cell.", "The remaining notes are on the crystal's structure and ground state.", "r²SCAN puts the magnetic metals Cr, Fe and Co too low in energy beside many of their compounds, so one that has been made can seem unstable, most of all where that element is among its competing phases.", "r²SCAN can give a metal moments that are too large, or that the real one lacks, and can choose the wrong order."], "values": {"conductivity_W_per_m_K": 2.1, "isotopically_pure_conductivity_W_per_m_K": 2.2, "conductivity_in_100_nm_grains_W_per_m_K": 1.8, "frequency_below_which_heat_is_carried_in_100_nm_grains_cm-1": {"50%": 71, "90%": 211}, "percent_of_heat_by_the_lowest_three_branches_in_100_nm_grains": 64, "lattice_thermal_diffusivity_mm2_per_s": 0.51, "isochoric_heat_capacity_MJ_per_m3_K": 4.1, "heat_carriers": {"median_free_path_nm": 8.6, "median_speed_km_per_s": 2.8, "median_lifetime_ps": 3.2, "percent_of_heat_capacity_that_carries_half_the_heat": 0.75}, "frequency_below_which_heat_is_carried_cm-1": {"50%": 71, "90%": 204}, "percent_of_heat_by_frequency_cm-1": {"0 to 50": 29, "50 to 75": 34, "75 to 100": 9, "100 to 125": 9, "125 to 150": 3, "150 to 175": 3, "175 to 200": 3, "200 to 225": 5, "225 to 250": 3, "over 250": 3}, "percent_of_heat_by_branch": {"1": 22, "2": 25, "3": 21, "4": 1, "5": 1, "6": 1, "7 to 87": 29}, "modes_that_carry_the_most_heat": [{"branch": 3, "at": "q = (1/5, 1/5, 1/5)", "equivalent_wavevectors": 8, "frequency_cm-1": 71, "speed_km_per_s": 5.8, "lifetime_ps": 4.4, "percent_of_heat": 15.4}, {"branch": 2, "at": "q = (1/5, 1/5, 1/5)", "equivalent_wavevectors": 8, "frequency_cm-1": 34, "speed_km_per_s": 2.9, "lifetime_ps": 7.9, "percent_of_heat": 7.1}, {"branch": 1, "at": "q = (1/5, 1/5, 1/5)", "equivalent_wavevectors": 8, "frequency_cm-1": 34, "speed_km_per_s": 2.9, "lifetime_ps": 7.9, "percent_of_heat": 7.1}, {"branch": 2, "at": "q = (2/5, 0, 0)", "equivalent_wavevectors": 6, "frequency_cm-1": 45, "speed_km_per_s": 3.3, "lifetime_ps": 7.6, "percent_of_heat": 6.0}, {"branch": 1, "at": "q = (2/5, 0, 0)", "equivalent_wavevectors": 6, "frequency_cm-1": 45, "speed_km_per_s": 3.3, "lifetime_ps": 7.6, "percent_of_heat": 6.0}, {"branch": 1, "at": "q = (3/5, 1/5, 1/5)", "equivalent_wavevectors": 24, "frequency_cm-1": 64, "speed_km_per_s": 2.7, "lifetime_ps": 3.2, "percent_of_heat": 5.2}, {"branch": 3, "at": "q = (2/5, 0, 0)", "equivalent_wavevectors": 6, "frequency_cm-1": 76, "speed_km_per_s": 5.4, "lifetime_ps": 2.3, "percent_of_heat": 4.9}, {"branch": 2, "at": "q = (3/5, 1/5, 1/5)", "equivalent_wavevectors": 24, "frequency_cm-1": 68, "speed_km_per_s": 2.6, "lifetime_ps": 2.8, "percent_of_heat": 4.2}], "heat_capacity_weighted_anharmonic_linewidth_percent_of_frequency": 3.1, "cubic_forces_at_classical_thermal_displacements_percent_of_harmonic": 25, "four_phonon_percent_of_heat_carrying_phonons_scattering": 14, "tunnelling_percent_of_conductivity": 22}, "structure": {"cell": {"a": 10.395}, "sites": [["Co", "4a", 0, 0, 0], ["Co", "32f", 0.3818, 0.3818, 0.3818], ["Co", "48h", 0, 0.1703, 0.1703], ["Ga", "8c", 0.25, 0.25, 0.25], ["B", "24e", 0.2779, 0, 0]], "relaxed_in": "r²SCAN", "starting_structure": "a calculated one from the Materials Project"}, "ground_state": {"method": "r²SCAN", "program": "dft", "energy_above_hull_meV_per_atom": 33, "magnetic_order": "ferromagnetic"}, "notes_on_the_results": {"notes": ["The conductivity would be 16% higher without four-phonon scattering, and unchanged in the relaxation-time approximation.", "Our own correction for the longest sound waves, which phono3py's mesh samples poorly, gives 17% of the conductivity.", "Tunnelling isn't calculated again for the mean values without four-phonon scattering, with one isotope of each element and in grains, but is held at 0.45 W/(m K).", "By the fitted force constants, the lowest optical mode at Γ is 93 cm⁻¹, with 59% of its kinetic energy on Ga and 41% on Co (41% on Co2); and the lowest mode of the waves that double the cell, at L, is 70 cm⁻¹, moving the atoms mostly along the wavevector, with 54% of its kinetic energy on Ga and 46% on Co (45% on Co2).", "A separate calculation of its harmonic spectrum, by frozen waves, found no imaginary mode at its own wavevectors."]}, "run_times": {"this_property": ["Drawing of randomly displaced supercells: 2 s on 4 vCPUs (AMD EPYC).", "r²SCAN single point, 30 runs (spin-polarised): from 4.0 min to 10 min (both of those: 116 atoms, 16 k-points) on 16 vCPUs (AMD EPYC), summing to 3.1 h.", "r²SCAN single point, 2 runs (145 atoms, 50 k-points, spin-polarised): 9.4 to 12 min each on 32 vCPUs (AMD EPYC).", "phono3py and FourPhonon, phonon Boltzmann transport with three-phonon scattering and randomly sampled four-phonon processes, after a fit of force constants to given forces (29 atoms, 125 three-phonon q-points): 81 s on 16 vCPUs (AMD EPYC).", "Together these used 61 vCPU-hours."]}}